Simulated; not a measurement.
{"series": "Responses to fields and strains: Fluorite oxides with 2 In on cation sites and 1 anion vacancy, in a cell of 32 formula units, as a (111) film at -2% strain", "what_changes": "the host", "about": "These values are gathered from the members' own records, and the series may have further members that aren't given here. A pair of members is compared in the methods that have both. The methods disagree on it if two put it in opposite orders, each by more than any stated margin, and it's otherwise too close to tell if one is within that margin. Signs are counted likewise. A percentage is null where the mean size is within the margin. Agreement between methods doesn't show that they're right.", "quantities": [{"quantity": "the polar phase's static permittivity normal to the film", "methods_and_checks": ["DFT, for one domain at 0 K, from structures that the learned potential PET-MAD proposed. Each functional has its own relaxations. Against measurements, the static permittivity of stress-free cells in r²SCAN+rVV10 had errors of −31 to +145% (8 values) in HfO2 and its alloys and −11 to +27% (6 values) in ZrO2 and its alloys."], "members": [{"member": "HfO2", "r²SCAN+rVV10": 21.1, "r²SCAN": 21.8, "PBEsol": 22.6, "LDA": 21.3}, {"member": "ZrO2", "r²SCAN+rVV10": 25.0, "r²SCAN": 25.8, "PBEsol": 26.4, "LDA": 24.8}], "agreement": {"margin": 0.2, "all methods": {"on_each_member's_sign": {"agree": 2, "disagree": 0}, "on_each_pair's_order": {"agree": 1, "disagree": 0}}, "r²SCAN against r²SCAN+rVV10": {"on_each_member's_sign": {"agree": 2, "disagree": 0}, "on_each_pair's_order": {"agree": 1, "disagree": 0}, "mean_difference": 0.75, "mean_absolute_difference_as_percent_of_the_mean_size": 3.3, "mean_absolute_difference_in_changes_between_members_as_percent_of_their_mean_size": 2.6}, "PBEsol against r²SCAN+rVV10": {"on_each_member's_sign": {"agree": 2, "disagree": 0}, "on_each_pair's_order": {"agree": 1, "disagree": 0}, "mean_difference": 1.45, "mean_absolute_difference_as_percent_of_the_mean_size": 6.3, "mean_absolute_difference_in_changes_between_members_as_percent_of_their_mean_size": 2.6}, "LDA against r²SCAN+rVV10": {"on_each_member's_sign": {"agree": 2, "disagree": 0}, "on_each_pair's_order": {"agree": 1, "disagree": 0}, "mean_difference": 0.0, "mean_absolute_difference_as_percent_of_the_mean_size": 0.9, "mean_absolute_difference_in_changes_between_members_as_percent_of_their_mean_size": 10.3}}}, {"quantity": "the polar phase's e33, in C/m²", "methods_and_checks": ["DFT, for one domain at 0 K, from structures that the learned potential PET-MAD proposed. Each functional has its own relaxations. Signs are for an axis along the polarisation, as counted from the fluorite structure. This quantity wasn't checked against measurements in HfO2 or ZrO2."], "members": [{"member": "HfO2", "r²SCAN+rVV10": -1.5, "r²SCAN": -1.34, "PBEsol": -1.45, "LDA": -1.63}, {"member": "ZrO2", "r²SCAN+rVV10": -1.9, "r²SCAN": -1.65, "PBEsol": -1.8, "LDA": -2.12}], "agreement": {"margin": 0.015, "all methods": {"on_each_member's_sign": {"agree": 2, "disagree": 0}, "on_each_pair's_order": {"agree": 1, "disagree": 0}}, "r²SCAN against r²SCAN+rVV10": {"on_each_member's_sign": {"agree": 2, "disagree": 0}, "on_each_pair's_order": {"agree": 1, "disagree": 0}, "mean_difference": 0.205, "mean_absolute_difference_as_percent_of_the_mean_size": 12.1, "mean_absolute_difference_in_changes_between_members_as_percent_of_their_mean_size": 22.5}, "PBEsol against r²SCAN+rVV10": {"on_each_member's_sign": {"agree": 2, "disagree": 0}, "on_each_pair's_order": {"agree": 1, "disagree": 0}, "mean_difference": 0.075, "mean_absolute_difference_as_percent_of_the_mean_size": 4.4, "mean_absolute_difference_in_changes_between_members_as_percent_of_their_mean_size": 12.5}, "LDA against r²SCAN+rVV10": {"on_each_member's_sign": {"agree": 2, "disagree": 0}, "on_each_pair's_order": {"agree": 1, "disagree": 0}, "mean_difference": -0.175, "mean_absolute_difference_as_percent_of_the_mean_size": 10.3, "mean_absolute_difference_in_changes_between_members_as_percent_of_their_mean_size": 22.5}}}, {"quantity": "the polar phase's d33 with its plane clamped, in pm/V", "methods_and_checks": ["DFT, for one domain at 0 K, from structures that the learned potential PET-MAD proposed. Each functional has its own relaxations. Signs are for an axis along the polarisation, as counted from the fluorite structure. This quantity wasn't checked against measurements in HfO2 or ZrO2."], "members": [{"member": "HfO2", "r²SCAN+rVV10": -2.59, "r²SCAN": -2.91, "PBEsol": -2.66, "LDA": -2.23}, {"member": "ZrO2", "r²SCAN+rVV10": -3.72, "r²SCAN": -4.1, "PBEsol": -3.67, "LDA": -3.27}], "agreement": {"margin": 0.05, "all methods": {"on_each_member's_sign": {"agree": 2, "disagree": 0}, "on_each_pair's_order": {"agree": 1, "disagree": 0}}, "r²SCAN against r²SCAN+rVV10": {"on_each_member's_sign": {"agree": 2, "disagree": 0}, "on_each_pair's_order": {"agree": 1, "disagree": 0}, "mean_difference": -0.35, "mean_absolute_difference_as_percent_of_the_mean_size": 11.1, "mean_absolute_difference_in_changes_between_members_as_percent_of_their_mean_size": 5.3}, "PBEsol against r²SCAN+rVV10": {"on_each_member's_sign": {"agree": 2, "disagree": 0}, "on_each_pair's_order": {"agree": 1, "disagree": 0}, "mean_difference": -0.01, "mean_absolute_difference_as_percent_of_the_mean_size": 1.9, "mean_absolute_difference_in_changes_between_members_as_percent_of_their_mean_size": 10.6}, "LDA against r²SCAN+rVV10": {"on_each_member's_sign": {"agree": 2, "disagree": 0}, "on_each_pair's_order": {"agree": 1, "disagree": 0}, "mean_difference": 0.405, "mean_absolute_difference_as_percent_of_the_mean_size": 12.8, "mean_absolute_difference_in_changes_between_members_as_percent_of_their_mean_size": 8.0}}}, {"quantity": "the tetragonal phase's static permittivity normal to the film, with its fourfold axis at about 55° to the film's normal", "methods_and_checks": ["DFT, for one domain at 0 K, from structures that the learned potential PET-MAD proposed. Each functional has its own relaxations. Against measurements, the static permittivity of stress-free cells in r²SCAN+rVV10 had errors of −31 to +145% (8 values) in HfO2 and its alloys and −11 to +27% (6 values) in ZrO2 and its alloys."], "members": [{"member": "HfO2", "note": "In every method the tetragonal cell has distorted with the cell's own period, and only 4% of the Hf and Zr that could have eight bonds keep them. That can halve its permittivity.", "r²SCAN+rVV10": 17.6, "r²SCAN": 17.3, "PBEsol": 18.0, "LDA": 18.4}, {"member": "ZrO2", "note": "In r²SCAN the tetragonal cell has distorted with the cell's own period, and only 76% of the Hf and Zr that could have eight bonds keep them. That can halve its permittivity. The other methods are in a less distorted form. The tetragonal phase's ions don't respond linearly to fields of ±1 MV/cm in r²SCAN+rVV10, so its linear values may hold only for much smaller ones.", "r²SCAN+rVV10": 55.4, "r²SCAN": 42.6, "PBEsol": 54.0, "LDA": 49.4}], "agreement": {"margin": 0.4, "all methods": {"on_each_member's_sign": {"agree": 2, "disagree": 0}, "on_each_pair's_order": {"agree": 1, "disagree": 0}}, "r²SCAN against r²SCAN+rVV10": {"on_each_member's_sign": {"agree": 2, "disagree": 0}, "on_each_pair's_order": {"agree": 1, "disagree": 0}, "mean_difference": -6.55, "mean_absolute_difference_as_percent_of_the_mean_size": 17.9, "mean_absolute_difference_in_changes_between_members_as_percent_of_their_mean_size": 33.1}, "PBEsol against r²SCAN+rVV10": {"on_each_member's_sign": {"agree": 2, "disagree": 0}, "on_each_pair's_order": {"agree": 1, "disagree": 0}, "mean_difference": -0.5, "mean_absolute_difference_as_percent_of_the_mean_size": 2.5, "mean_absolute_difference_in_changes_between_members_as_percent_of_their_mean_size": 4.8}, "LDA against r²SCAN+rVV10": {"on_each_member's_sign": {"agree": 2, "disagree": 0}, "on_each_pair's_order": {"agree": 1, "disagree": 0}, "mean_difference": -2.6, "mean_absolute_difference_as_percent_of_the_mean_size": 9.3, "mean_absolute_difference_in_changes_between_members_as_percent_of_their_mean_size": 18.0}}}]}